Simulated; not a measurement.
{"formula": "TiFeIn5", "space_group": "P4/mmm", "property": "electric field gradients and quadrupole couplings", "method": {"name": "r²SCAN", "program": "dft", "known_error": "In our tests on 74 crystals, none a known magnet or with a U, 83 quadrupole couplings lay typically 10% from the measured ones, but small ones can be far off, and in four salts with nearly degenerate d orbitals Fe's Mössbauer splittings were mostly 1.6 to 3 times too large."}, "notes": ["The gradients are for atoms at rest. Vzz is the tensor's principal value of largest size. A coupling is the size of eQVzz/h, for the isotope's tabulated quadrupole moment Q (Stone, IAEA, INDC(NDS)-0833, 2021). A site's number counts its element's sites in the structure's order.", "Spin–orbit coupling is left out, which can move the gradients at and beside In. In our tests it moved some heavy elements' by next to nothing, and Bi's in Bi₂Se₃ by over half.", "The remaining notes are on the crystal's structure and ground state.", "r²SCAN puts the magnetic metals Cr, Fe and Co too low in energy beside many of their compounds, so one that has been made can seem unstable, most of all where that element is among its competing phases.", "r²SCAN can give a metal moments that are too large, or that the real one lacks, and can choose the wrong order."], "caution": "Some of these results are doubtful; see the notes after them.", "values": {"sites": {"Ti": {"Vzz_1e21_V_per_m2": -1.03, "asymmetry": 0.0, "isotope": "49Ti", "quadrupole_coupling_size_MHz": 6.16, "highest_NQR_line_MHz": 1.32}, "Fe": {"Vzz_1e21_V_per_m2": 1.22, "asymmetry": 0.0}, "In1": {"Vzz_1e21_V_per_m2": 9.43, "asymmetry": 0.0, "Vzz_axis": "along c", "isotope": "115In", "quadrupole_coupling_size_MHz": 176, "highest_NQR_line_MHz": 29.3}, "In2": {"Vzz_1e21_V_per_m2": 15.3, "asymmetry": 0.43, "Vzz_axis": "at right angles to c", "isotope": "115In", "quadrupole_coupling_size_MHz": 286, "highest_NQR_line_MHz": 47.0}}}, "structure": {"cell": {"a": 4.463, "c": 7.301}, "sites": [["Ti", "1a", 0, 0, 0], ["Fe", "1b", 0, 0, 0.5], ["In", "1c", 0.5, 0.5, 0], ["In", "4i", 0, 0.5, 0.2927]], "relaxed_in": "r²SCAN", "starting_structure": "a guess, made by putting other elements into a known structure and scaling its cell"}, "ground_state": {"method": "r²SCAN", "program": "dft", "energy_above_hull_meV_per_atom": 130, "magnetic_order": "antiferromagnetic"}, "notes_on_the_results": {"notes": ["By Löwdin's projections, In1's p orbital along the axis of Vzz holds 0.63 electrons, and the two across it 0.79 each on average; In2's p orbital along the axis of Vzz holds 0.59 electrons, and the two across it 0.80 each on average. These counts move charge from anions to cations, so they compare only between sites with like neighbours, and to about 0.03 electron. In our tests such counts followed large changes of a gradient, but not always those of about 10%.", "At Ti and Fe, a coarser mesh of k-points may change the gradient by up to a quarter, or by 0.04 × 10²¹ V/m² where it is small.", "The gradients are those of the magnetic state, whose order, uneven filling of the orbitals or slight distortion can give a site a gradient or an asymmetry that the structure's symmetry forbids. Where it makes a site's atoms differ, the largest is given. Vzz runs from +14.8 to +15.3 at In2. An NQR line leaves out the hyperfine field of that order, which would split it.", "The remaining notes are on the crystal's structure and ground state.", "In its magnetic order, a distortion shifts atoms by up to 0.02 Å, which is averaged out in the structure that is given."]}, "run_times": {"this_property": ["r²SCAN single point with electric field gradients, 2 runs (14 atoms, spin-polarised): 46 s (392 k-points) and 72 s (600 k-points) on 16 vCPUs (AMD EPYC).", "r²SCAN single point (14 atoms, 392 k-points, spin-polarised): 55 s on 16 vCPUs (AMD EPYC).", "Together these used 46 vCPU-minutes."]}}